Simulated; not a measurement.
{"formula": "Ra2AmReO6", "space_group": "Fm-3m", "property": "band gap", "method": {"name": "HSE06, without phonons or spin–orbit coupling", "program": "our DFT code", "known_error": "We have no test on such magnets, and in our tests on four magnetic dioxides of actinides HSE06 missed the measured gap by 0.3 eV on average."}, "notes": ["Whether the gap is direct is judged in the zone of the magnetic cell, which is twice as large as the crystal's primitive cell and folds its bands.", "With americium this gap may depend on the code: in our one test, of its diiodide, VASP's was 0.4 eV narrower than our DFT code's.", "HSE06 with spin–orbit coupling isn't set up here for magnets.", "Spin–orbit coupling, which is left out, splits a partly filled f shell, and may change this gap markedly.", "The remaining notes are on the crystal's structure and ground state.", "Nearly all the compounds of Am and Ra from which the hull is built are copies of like elements' compounds, so a missing competing phase is likelier than usual.", "A partly filled 5f shell has several states in r²SCAN, and a calculation can end in one that is up to 0.1 eV per atom above the lowest, with another gap and another ranking of the magnetic orders. In our tests against measurement, r²SCAN bound trivalent americium too weakly, by about 0.8 eV for each Am atom, and tetravalent by 0.4. So it can make americium divalent where it really isn't.", "The ground state's moments on americium are the spins alone, without the orbital moments that spin–orbit coupling brings. In trivalent americium, the usual kind, the orbital moment cancels the spin, so americium may really have no moment.", "r²SCAN puts the filled 5f levels of americium too high and the empty ones too low, which can close a gap.", "Without a U, r²SCAN can turn an insulating oxide or halide with moments into a metal.", "The magnetic orders were compared without spin–orbit coupling, which is strong on Re, and can change which is lowest.", "r²SCAN can give a metal moments that are too large, or that the real one lacks, and can choose the wrong order."], "caution": "Some of these results are doubtful; see the notes after them.", "values": {"band_gap_eV": 0.49, "gap_type": "indirect", "least_direct_gap_eV": 0.74, "band_gap_with_spin_orbit_eV": null}, "structure": {"cell": {"a": 8.573}, "sites": [["Ra", "8c", 0.25, 0.25, 0.25], ["Am", "4a", 0, 0, 0], ["Re", "4b", 0.5, 0.5, 0.5], ["O", "24e", 0.2695, 0, 0]], "relaxed_in": "r²SCAN", "starting_structure": "a guess, made by putting other elements into another crystal's structure, with its cell estimated from like compounds, by learned potentials and a fit to DFT's volumes"}, "ground_state": {"method": "r²SCAN", "program": "our DFT code", "energy_above_hull_meV_per_atom": 0, "band_gap_eV": 0.0, "band_gap_with_spin_orbit_eV": 0.0, "magnetic_order": "antiferromagnetic"}, "notes_on_the_results": {"notes": ["HSE06 can hold up moments and open a false gap in a compound of a 4d or 5d metal that is really a metal, as many ruthenates and molybdates are.", "The remaining notes are on the crystal's structure and ground state.", "In its magnetic order, a distortion shifts atoms by up to 0.03 Å, which is averaged out in the structure that is given.", "Spin–orbit coupling takes the ground state's density of states at the Fermi level from 0.23 to 0.29 per eV per atom."]}, "run_times": {"this_property": ["Our DFT code, HSE06 single point with band energies, 3 runs (20 atoms, 18 k-points, spin-polarised): from 6.8 min (bands at 5 k-points) to 8.8 min (bands at 7 k-points) on 32 vCPUs (Intel Xeon), summing to 23 min.", "Our DFT code, PBEsol+U single point, 5 runs (20 atoms, 8 k-points, spin-polarised): 17 s to 2.1 min each on 4 vCPUs (Intel Xeon), summing to 3.4 min.", "Our DFT code, PBEsol+U search for the lowest filling of the orbitals (20 atoms, 8 k-points, spin-polarised, light settings): 2.3 min on 4 vCPUs (Intel Xeon).", "Together these used 13 vCPU-hours."]}}